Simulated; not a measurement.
{"reaction": "Ti(iPr)(OMe)3 → Ti(OMe)3 + iPr", "what": "Loss of iPr from isopropyltrimethoxotitanium as a radical, in the gas", "ligands": {"iPr": "isopropyl", "OMe": "methoxo"}, "about": "Each species is calculated as one uncharged molecule in vacuum, in its lowest form found, whatever its form in a real solid, liquid or vapour. Molecules are chosen to fill series, and some have never been made.", "series": ["Loss of iPr from M(iPr)(OMe)3 as a radical, in the gas", "Loss of X from Ti(OMe)3X as a radical, in the gas", "Loss of iPr from Ti(iPr)Z3 as a radical, in the gas"], "method": {"program": "The DFT code, in Gaussian basis sets, with all electrons and scalar relativity (X2C).", "structures": "Shapes, conformers and spins were searched with the learned potential OrbMol-v2. The lowest few of each spin were then relaxed in PBE0-D3(BJ), which also gave the harmonic vibrations. That used x2c-TZVPPall on C and H, and the energies' basis on other atoms.", "energies": "Single points on those structures, each with a search for lower electronic states, in x2c-TZVPPall (quadruple zeta from K on) with added diffuse functions, and with no counterpoise correction. Open shells are unrestricted, and so is a singlet where that lowers it. Each species has the spin that is lowest in ωB97M-V, which is the main method. ωB97M(2) is a double hybrid. Its second-order term can fail badly for a partly filled d shell, above all in the first row.", "CCSD(T)": "On restricted Hartree–Fock orbitals, in x2c-TZVPPall, plus MP2's change on going to x2c-QZVPPall with added diffuse functions. Hf to Hg instead have cc-pwCVTZ-PP and cc-pwCVQZ-PP, with core potentials. The valence is correlated, with any shells just under it, and the rest is frozen. It isn't extrapolated to a complete basis.", "thermal_terms": "An ideal gas at 1 bar, of rigid rotors with PBE0-D3(BJ)'s unscaled harmonic vibrations. The entropy of modes under about 100 cm⁻¹ is damped by Grimme's formula. Only one conformer counts, so entropies and free energies of floppy molecules are rough. All the methods share these terms, and the spin–orbit shift.", "charges_and_bond_orders": "Intrinsic charges and spin populations come from the DFT code's own form of intrinsic atomic orbitals, and bond orders are Wiberg–Mayer indices in similar orbitals.", "spin_orbit_coupling": "Only degenerate radicals' first-order lowering is counted, from their PBE0 orbitals, or for a free atom from the DFT code's built-in PBE atom."}, "check_against_measurements": "On 30 measured transition metals' bond enthalpies (nearly all to F, Cl or methyl, and none of them to Zr or Hf), ωB97M-V is off by a mean of 18 kJ/mol (4.8%), and passes the marks that were set beforehand. Its changes between like molecules are 23% off, and 47 of the 49 clear ones have the right sign. The other methods' mean errors are PBE0-D3(BJ) 3.7%, r²SCAN-D4 6.2%, ωB97M(2) 5.3%, CCSD(T) 3.8% on 25. CCSD(T)'s leaves out 1 case with a free Cu atom or opposed spins, withheld by a rule made after this check showed that such values can be far off.", "check_of_the_search": "Of 139 random reactions that were searched again, with 2.5 times the effort and other random starts, 0 of 263 species and 2 of 32 saddles came out over 4 kJ/mol lower. The largest fall in a barrier was 41 kJ/mol (13%). The reaction enthalpies moved by a mean of 0.1 kJ/mol (0.04%). That leaves out 1 whose repeat hadn't ended.", "products_less_reactants": {"enthalpy_at_298_K_kJ_per_mol": {"ωB97M-V": 198.9, "PBE0-D3(BJ)": 197.8, "r²SCAN-D4": 206.4, "ωB97M(2)": 213.9, "CCSD(T)": 221.5}, "agreement": "The 5 values agree on its sign. They span 24 kJ/mol, or 12% of ωB97M-V's.", "its_parts_kJ_per_mol": {"ωB97M-V electronic energy": 208.8, "spin–orbit shift": 0.0, "PBE0-D3(BJ) zero-point energy": -12.8, "heating to 298 K": 2.8}, "PBE0-D3(BJ)_entropy_at_298_K_J_per_mol_K": 198, "ωB97M-V_Gibbs_energy_at_1_bar_kJ_per_mol": {"298 K": 140, "500 K": 98, "700 K": 57}, "D3(BJ)_dispersion's_part_of_PBE0's_value_kJ_per_mol": 18.7}, "the_broken_bond_in_PBE0-D3(BJ)": {"ligand": "iPr", "distances_Å": {"Ti–C": 2.085}, "bond_order": 0.82, "relaxed_force_constant_N_per_m": 187, "ligand's_intrinsic_charge_e": -0.32, "ligand's_Bader_charge_e": -0.42, "electronic_energy_to_part_the_unrelaxed_fragments_kJ_per_mol": 259, "their_relaxation_afterwards_kJ_per_mol": {"the rest": -21, "the ligand": -30}}, "ceilings_on_the_rate": {"method": "A rough ceiling, as no path was searched: the equilibrium constant, times the rate at which the two products would rejoin if every collision of hard spheres 5 Å across did so, and at most kT/h. A barrier to rejoining, a change of spin or the need to line up makes the real rate lower, perhaps by powers of ten. It's the forward rate alone, in the high-pressure limit, so a small molecule at a reactor's pressure can be far slower, and a surface far faster. The rates aren't checked against measurements, and an error of 10 kJ/mol changes one 8-fold at 300 °C. The methods share their entropies, whose error can be tenfold too, and isn't in the spread.", "200 °C": {"log10_of_the_rate_per_s": {"ωB97M-V": -1.6, "PBE0-D3(BJ)": -1.5, "r²SCAN-D4": -2.5, "ωB97M(2)": -3.3, "CCSD(T)": -4.1}, "spread_across_methods_in_powers_of_ten": 2.6, "in_ωB97M-V": {"set_by": "the products' parting", "ΔH_kJ_per_mol": 198, "log10_of_the_prefactor_of_exp(−ΔH/RT)_per_s": 20.2}}, "300 °C": {"log10_of_the_rate_per_s": {"ωB97M-V": 2.2, "PBE0-D3(BJ)": 2.3, "r²SCAN-D4": 1.5, "ωB97M(2)": 0.8, "CCSD(T)": 0.1}, "spread_across_methods_in_powers_of_ten": 2.2, "in_ωB97M-V": {"set_by": "the products' parting", "ΔH_kJ_per_mol": 196, "log10_of_the_prefactor_of_exp(−ΔH/RT)_per_s": 20.1}}, "400 °C": {"log10_of_the_rate_per_s": {"ωB97M-V": 4.9, "PBE0-D3(BJ)": 5.0, "r²SCAN-D4": 4.3, "ωB97M(2)": 3.7, "CCSD(T)": 3.1}, "spread_across_methods_in_powers_of_ten": 1.8, "in_ωB97M-V": {"set_by": "the products' parting", "ΔH_kJ_per_mol": 195, "log10_of_the_prefactor_of_exp(−ΔH/RT)_per_s": 20.0}}}, "species": [{"species": "Ti(iPr)(OMe)3", "name": "isopropyltrimethoxotitanium", "formula": "C6H16O3Ti", "spin": "singlet", "starts_relaxed": {"by the learned potential": 32, "by DFT, until clearly higher": 1}, "in_PBE0-D3(BJ)": {"bonds_to_the_centre": [{"ligand": "iPr", "count": 1, "distances_Å": {"Ti–C": 2.085}, "bond_order": 0.82, "relaxed_force_constant_N_per_m": 187, "ligand's_intrinsic_charge_e": -0.32}, {"ligand": "OMe", "count": 3, "distances_Å": {"Ti–O": 1.784}, "bond_order": 0.98, "relaxed_force_constant_N_per_m": 361, "ligand's_intrinsic_charge_e": -0.37}], "angles_degrees": {"C–Ti–O": [104], "O–Ti–O": [114]}, "centre's_charge_e": {"intrinsic": 1.43, "Bader": 2.18}, "dipole_moment_D": 1.58, "highest_filled_level_eV": -6.35, "orbital_gap_eV": 5.92, "zero_point_energy_kJ_per_mol": 569.7, "entropy_at_298_K_J_per_mol_K": 557, "strongest_harmonic_infrared_bands_[cm⁻¹,km/mol]": [[645, 290], [1205, 1207], [1241, 173], [3004, 435], [3078, 142]], "atoms_Å": "Ti 0.000 0.000 0.000; C -2.473 0.840 -1.430; C -2.032 -0.207 -0.421; C -2.339 -1.621 -0.882; H -1.964 0.704 -2.389; H -3.551 0.774 -1.631; H -2.265 1.856 -1.088; H -2.521 -0.018 0.545; H -1.796 -1.866 -1.799; H -3.408 -1.749 -1.100; H -2.070 -2.367 -0.130; C 1.500 0.118 -2.704; O 0.791 -0.272 -1.576; H 1.732 1.188 -2.678; H 0.913 -0.085 -3.606; H 2.440 -0.438 -2.777; C 0.444 2.615 1.593; O 0.159 1.665 0.621; H -0.407 3.292 1.718; H 1.314 3.211 1.301; H 0.654 2.145 2.559; C 0.889 -2.453 1.666; O 0.335 -1.263 1.215; H 1.489 -2.933 0.886; H 1.530 -2.271 2.534; H 0.097 -3.148 1.967"}}, {"species": "Ti(OMe)3", "name": "trimethoxotitanium", "formula": "C3H9O3Ti", "spin": "doublet", "⟨S²⟩_in_ωB97M-V": 0.752, "starts_relaxed": {"by the learned potential": 32, "by DFT, until clearly higher": 1}, "in_PBE0-D3(BJ)": {"bonds_to_the_centre": [{"ligand": "OMe", "count": 3, "distances_Å": {"Ti–O": 1.791}, "bond_order": 0.95, "relaxed_force_constant_N_per_m": 405, "ligand's_intrinsic_charge_e": -0.42}], "angles_degrees": {"O–Ti–O": [120]}, "centre's_charge_e": {"intrinsic": 1.25, "Bader": 1.92}, "centre's_intrinsic_spin_population": 1.07, "dipole_moment_D": 0.03, "highest_filled_level_eV": -5.28, "orbital_gap_eV": 4.35, "zero_point_energy_kJ_per_mol": 325.9, "entropy_at_298_K_J_per_mol_K": 468, "strongest_harmonic_infrared_bands_[cm⁻¹,km/mol]": [[206, 29], [620, 308], [1226, 1595], [3004, 346], [3072, 224]], "atoms_Å": "Ti 0.000 0.000 0.000; C -2.949 -1.004 0.613; O -1.660 -0.564 0.366; H -2.949 -1.786 1.380; H -3.402 -1.415 -0.295; H -3.578 -0.181 0.968; C 1.342 -0.716 -2.787; O 0.753 -0.405 -1.573; H 0.824 -1.552 -3.268; H 2.392 -0.996 -2.649; H 1.306 0.144 -3.464; C 1.593 1.722 2.140; O 0.903 0.973 1.202; H 1.479 2.792 1.937; H 2.661 1.483 2.119; H 1.217 1.525 3.150"}}, {"species": "iPr", "name": "isopropyl radical", "formula": "C3H7", "smiles": "C[CH]C", "spin": "doublet", "⟨S²⟩_in_ωB97M-V": 0.754}], "run_times": ["search over shapes, conformers and spins, with the learned potential OrbMol-v2, 3 runs (10 to 26 atoms): 12 to 204 s each on 4 vCPUs (AMD EPYC, Intel Xeon).", "PBE0-D3(BJ) relaxations and vibrations, in the DFT code (26 atoms): 213 s on 16 vCPUs (AMD EPYC).", "single points in four functionals, with PBE0's charges and bond orders, in the DFT code (26 atoms): 121 s on 16 vCPUs (AMD EPYC).", "PBE0-D3(BJ) relaxations and vibrations, in the DFT code (16 atoms): 177 s on 8 vCPUs (AMD EPYC).", "single points in four functionals, with PBE0's charges and bond orders, in the DFT code (16 atoms): 165 s on 8 vCPUs (AMD EPYC).", "PBE0-D3(BJ) relaxations and vibrations, in the DFT code (10 atoms): 15 s on 4 vCPUs (AMD EPYC).", "single points in four functionals, with PBE0's charges and bond orders, in the DFT code (10 atoms): 28 s on 4 vCPUs (AMD EPYC).", "CCSD(T) in a triple-zeta basis, and MP2 in a quadruple-zeta one, in the DFT code (26 atoms): 33 s on one H200.", "CCSD(T) in a triple-zeta basis, and MP2 in a quadruple-zeta one, in the DFT code, in which at least one calculation stopped for want of memory (16 atoms): 215 s on 16 vCPUs (AMD EPYC).", "CCSD(T) in a triple-zeta basis, and MP2 in a quadruple-zeta one, in the DFT code (16 atoms): 926 s on 32 vCPUs (AMD EPYC).", "CCSD(T) in a triple-zeta basis, and MP2 in a quadruple-zeta one, in the DFT code (10 atoms): 24 s on 8 vCPUs (AMD EPYC).", "PBE0-D3(BJ) single points of the two unrelaxed fragments, in the DFT code (16 atoms): 12 s on 8 vCPUs (AMD EPYC)."]}